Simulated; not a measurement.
{"formula": "K2TcCl6", "space_group": "Fm-3m", "property": "phonon spectrum", "method": {"name": "harmonic phonons by finite displacements in r²SCAN+rVV10", "program": "Our DFT code for the forces and phonopy 4.13 for the interpolation, with our own scripts for the force constants and sums", "known_error": "In our tests of r²SCAN, 11 of 136 crystals with a measured structure had an imaginary mode, and in 7 crystals whose lowest mode was at 20i to 73i cm⁻¹, VASP's lay within 9 cm⁻¹ of it."}, "notes": ["The force constants are from frozen waves at 4 distinct wavevectors, on a superlattice that is at least 13 Å across.", "Its magnetic state has less symmetry than its space group, as has any distortion that comes with it, which can split modes, and where it makes two kinds of one named point, the softer is listed.", "The LO–TO splitting is from Born charges and ε∞ found by perturbation theory in our DFT code with PBEsol+U, on the crystal as relaxed in PBEsol+U, with a U of 3.5 eV on Tc, so the longitudinal modes and the highest frequency are less sure than the rest.", "The optical frequencies at Γ are without the shift of the longitudinal modes.", "The zone's boundary is listed only where a wave doubles the cell.", "The dispersion's lines are in the reciprocal axes of the conventional cell, and run from Γ up to the wave that doubles the primitive cell. A point with * is interpolated, which is least sure for the lowest branches, and can make a real mode imaginary. At ζ = 0 the longitudinal modes have their shift for that direction. The moments make some equivalent directions unlike. Each line is only one of those, and its indices don't say which.", "A negative frequency is an imaginary one.", "The remaining notes are on the crystal's structure and ground state.", "Without a U, the gap in r²SCAN+rVV10 of a compound with moments on an open d shell can be several times too narrow.", "r²SCAN+rVV10 can choose the wrong magnetic order, or give one to a crystal that really has none."], "caution": "Some of these results are doubtful; see the notes after them.", "values": {"has_imaginary_modes": true, "most_imaginary_frequency_cm-1": -24, "most_imaginary_at": "Γ", "highest_frequency_cm-1": 368, "optical_frequencies_at_gamma_cm-1": [-24, -23, -23, 77, 77, 77, 77, 77, 77, 122, 122, 123, 176, 176, 176, 182, 182, 182, 281, 282, 334, 334, 334, 346], "highest_longitudinal_frequency_at_gamma_cm-1": 360, "frequencies_at_zone_boundary_cm-1": {"X": [-22, 53, 53, 63, 63, 70, 77, 83, 83, 86, 86, 108, 126, 126, 126, 159, 159, 176, 177, 177, 178, 283, 307, 333, 333, 334, 337], "L": [34, 34, 50, 50, 52, 76, 79, 79, 79, 79, 80, 97, 111, 131, 132, 167, 167, 171, 174, 175, 188, 292, 292, 318, 319, 339, 368]}, "dispersion_cm-1": {"(ζ, 0, 0)": {"ζ = 0": [-24, -23, -23, 0, 0, 0, 77, 77, 77, 77, 77, 104, 122, 122, 123, 176, 176, 176, 182, 182, 186, 281, 282, 334, 334, 346, 360], "ζ = 1/2*": [-22, 35, 36, 48, 49, 55, 73, 73, 74, 82, 82, 104, 123, 124, 125, 168, 169, 177, 181, 181, 182, 282, 293, 334, 334, 338, 353], "ζ = 1": [-20, 53, 54, 63, 63, 70, 78, 83, 83, 86, 86, 108, 125, 126, 127, 158, 159, 176, 178, 178, 178, 283, 307, 333, 334, 335, 337]}, "(ζ, ζ, 0)": {"ζ = 0": [-24, -23, -23, 0, 0, 0, 77, 77, 77, 77, 77, 104, 122, 122, 123, 176, 176, 176, 182, 182, 186, 281, 282, 334, 334, 346, 360], "ζ = 1/2*": [35, 48, 48, 49, 51, 68, 72, 74, 81, 83, 84, 97, 117, 125, 132, 168, 168, 169, 173, 180, 185, 288, 292, 318, 334, 338, 359], "ζ = 1": [-22, 53, 53, 63, 63, 70, 77, 83, 83, 86, 86, 108, 126, 126, 126, 159, 159, 176, 177, 177, 178, 283, 307, 333, 333, 334, 337]}, "(ζ, ζ, ζ)": {"ζ = 0": [-24, -23, -23, 0, 0, 0, 77, 77, 77, 77, 77, 104, 122, 122, 123, 176, 176, 176, 182, 182, 186, 281, 282, 334, 334, 346, 360], "ζ = 1/4*": [24, 24, 30, 31, 31, 54, 76, 76, 77, 80, 80, 101, 117, 126, 127, 172, 172, 174, 178, 179, 187, 286, 286, 327, 327, 342, 365], "ζ = 1/2": [34, 34, 50, 50, 52, 76, 79, 79, 79, 79, 80, 97, 111, 131, 132, 167, 167, 171, 174, 175, 188, 292, 292, 318, 319, 339, 368]}}, "density_of_states": {"bin_width_cm-1": 20, "percent_of_modes": [1, 5, 10, 15, 11, 4, 9, 0, 18, 4, 0, 0, 0, 0, 7, 1, 10, 3, 1], "percent_imaginary": 0.6}, "mean_frequency_cm-1": null, "zero_point_energy_meV_per_atom": null, "vibrational_entropy_J_per_K_mol_atoms": null, "isochoric_heat_capacity_J_per_K_mol_atoms": null}, "structure": {"cell": {"a": 9.712}, "sites": [["K", "8c", 0.25, 0.25, 0.25], ["Tc", "4a", 0, 0, 0], ["Cl", "24e", 0.2426, 0, 0]], "relaxed_in": "r²SCAN+rVV10", "starting_structure": "a calculated one from the Materials Project"}, "ground_state": {"method": "r²SCAN+rVV10", "program": "our DFT code", "energy_above_hull_meV_per_atom": 0, "magnetic_order": "antiferromagnetic"}, "notes_on_the_results": {"notes": ["There are imaginary modes at 3 of the 4 wavevectors that were calculated. The lowest calculated mode is 24i cm⁻¹ at Γ. It has 100% of its kinetic energy on Cl. Cl moves furthest. So the crystal would probably distort at 0 K, unless zero-point motion prevents it. Heat can make such a structure stable, which harmonic phonons can't show.", "The sums over the modes don't count as values, since they need every mode to be real. With every imaginary mode, which is 0.6% of all, taken as a real one of the same size, the sums over the zone give a mean frequency of 153 cm⁻¹, a zero-point energy of 28.4 meV per atom, and at 298 K an entropy of 39.4 and a heat capacity of 23.5 J/(K·mol of atoms). The lowest gap in the spectrum runs from 132 to 158 cm⁻¹.", "The forces are those of its calculated antiferromagnetic order at 0 K."]}, "run_times": {"this_property": ["Our DFT code, r²SCAN+rVV10 single point, 26 runs (spin-polarised): from 12 s (18 atoms, 64 k-points) to 34 s (36 atoms, 32 k-points) on 16 vCPUs (AMD EPYC), summing to 10 min.", "Our DFT code, PBEsol+U single point, 2 runs (18 atoms, spin-polarised): 12 s (36 k-points) and 19 s (96 k-points) on 4 vCPUs (AMD EPYC).", "Our DFT code, PBEsol+U relaxation (18 atoms, 36 k-points, spin-polarised, 5 steps): 10 s on 16 vCPUs (AMD EPYC).", "Our DFT code, PBEsol+U single point with band energies, 2 runs (18 atoms, 96 k-points, spin-polarised): 14 s (bands at 16 k-points) and 16 s (bands at 34 k-points) on 16 vCPUs (AMD EPYC).", "Our DFT code, PBEsol+U DFPT permittivity and Born charges with their ground state (18 atoms, 36 k-points, further k-points of its own for the field's response, spin-polarised): 34 s on 16 vCPUs (AMD EPYC).", "phonopy, phonon spectrum and thermal properties from given force constants (9 atoms): 3 s on 4 vCPUs (AMD EPYC).", "phonopy, phonon density of states from given force constants (9 atoms): 3 s on 4 vCPUs (AMD EPYC).", "phonopy, phonon dispersion from given force constants (9 atoms): 2 s on 4 vCPUs (AMD EPYC).", "Together these used 3.1 vCPU-hours."]}}